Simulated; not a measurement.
{"formula": "Dy2CdGe2", "space_group": "P4/mbm", "property": "Seebeck coefficient against doping and temperature", "of": {"carriers": "electrons"}, "method": {"name": "Boltzmann equation at a constant relaxation time, on r²SCAN's bands with spin–orbit coupling", "program": "VASP 6.6.1 and BoltzTraP2 26.3.1", "known_error": "In our tests on six undoped semimetals at 300 K, it had the wrong sign in four, and missed the measured coefficients by 9 to 177 μV/K. In later tests with our DFT code on ScAs and WSi₂, whose bands overlap by over 1 eV, it had the right signs, and missed their small coefficients by up to 7 μV/K. Our only test on a doped crystal whose bands overlap by over 0.1 eV in r²SCAN was Cu₃SbSe₄, which is really a semiconductor, and there it missed measured coefficients by up to 340 μV/K."}, "notes": ["The bands are VASP's, with its own PAW files, since our DFT code can't give spin–orbit coupling with the PAW files that we made to hold 4f in the core. So their gap without the coupling can differ from the ground state's.", "Each mass is that of one parabolic band with as many electrons and the same conductivity or Seebeck coefficient. Those are of the electrons alone, and count the undoped crystal's own among them.", "The values without an axis are for grains of all orientations side by side.", "While one sign of carrier conducts, the coefficient depends on how the relaxation time changes with energy, and not on its length. The second set of values has scattering in proportion to the density of states, which in doped crystals missed measurements by more, nearly always falling short, and sometimes had the wrong sign. Among undoped semimetals it had the measured sign in CoSi, NbP, NbAs, TaAs and ScAs, but on r²SCAN's bands not in Fe₂VAl.", "Doping only moves the Fermi level in the static crystal's bands, which is crude at 10²¹ per cm³. Phonon drag and polarons are left out, and whether the crystal can be so doped or so heated isn't calculated.", "The remaining notes are on the crystal's structure and ground state.", "Dy is calculated as trivalent, with its 4f electrons held in the core, so their moment and levels are left out. Its PAW file is pslibrary's, regenerated with an added f projector that was set by agreement with VASP."], "caution": "Some of these results are doubtful; see the notes after them.", "values": {"net_doping_per_cm3": [1e+18, 1e+19, 1e+20, 1e+21], "seebeck_coefficient_microvolt_per_K": {"300 K": [0, 0, 0, 2], "600 K": [2, 2, 2, 4], "900 K": [6, 6, 6, 7]}, "seebeck_coefficient_with_scattering_by_density_of_states_microvolt_per_K": {"300 K": [0, 0, -1, -1], "600 K": [0, 0, 0, 0], "900 K": [2, 2, 2, 0]}, "seebeck_coefficient_by_axis_microvolt_per_K": {"a": {"300 K": [7, 7, 8, 9], "600 K": [17, 17, 17, 18], "900 K": [27, 27, 27, 26]}, "c": {"300 K": [-10, -10, -10, -6], "600 K": [-17, -17, -16, -10], "900 K": [-22, -22, -21, -14]}}, "conductivity_over_relaxation_time_1e18_per_ohm_m_s": {"300 K": [180, 180, 180, 180], "600 K": [180, 180, 170, 170], "900 K": [170, 170, 170, 170]}, "conductivity_over_relaxation_time_by_axis_1e18_per_ohm_m_s": {"a": {"300 K": [150, 150, 150, 130], "600 K": [150, 150, 150, 130], "900 K": [150, 150, 150, 130]}, "c": {"300 K": [230, 230, 240, 260], "600 K": [230, 230, 230, 250], "900 K": [230, 230, 230, 240]}}, "undoped_seebeck_coefficient_microvolt_per_K": {"300 K": 0, "600 K": 2, "900 K": 6}, "undoped_seebeck_coefficient_with_scattering_by_density_of_states_microvolt_per_K": {"300 K": 0, "600 K": 0, "900 K": 2}, "undoped_seebeck_coefficient_by_axis_microvolt_per_K": {"a": {"300 K": 7, "600 K": 17, "900 K": 27}, "c": {"300 K": -10, "600 K": -17, "900 K": -22}}, "undoped_conductivity_over_relaxation_time_1e18_per_ohm_m_s": {"300 K": 180, "600 K": 180, "900 K": 170}, "undoped_conductivity_over_relaxation_time_by_axis_1e18_per_ohm_m_s": {"a": {"300 K": 150, "600 K": 150, "900 K": 150}, "c": {"300 K": 230, "600 K": 230, "900 K": 230}}, "undoped_carriers_of_each_sign_per_cm3": {"300 K": 1.3e+21, "600 K": 1.3e+21, "900 K": 1.4e+21}, "fermi_level_above_the_conduction_band_bottom_eV": {"300 K": [0.36, 0.36, 0.37, 0.44], "600 K": [0.36, 0.36, 0.37, 0.44], "900 K": [0.36, 0.36, 0.37, 0.45]}, "conductivity_mass_in_electron_masses": {"300 K": [0.5, 0.5, 0.51, 0.6], "600 K": [0.53, 0.53, 0.54, 0.63], "900 K": [0.57, 0.57, 0.58, 0.67]}, "seebeck_mass_in_electron_masses": {"300 K": [0.91, 0.91, 0.91, 0.72], "600 K": [0.88, 0.88, 0.87, 0.76], "900 K": [0.87, 0.87, 0.87, 0.79]}, "doping_at_that_power_factor_per_cm3": {"300 K": 1e+17}, "seebeck_coefficient_at_that_power_factor_microvolt_per_K": {"300 K": 0}, "overlap_of_these_bands_eV": 1.3}, "structure": {"cell": {"a": 7.285, "c": 4.167}, "sites": [["Dy", "4g", 0.1789, 0.6789, 0], ["Cd", "2b", 0, 0, 0.5], ["Ge", "4h", 0.3792, 0.8792, 0.5]], "relaxed_in": "r²SCAN", "starting_structure": "a calculated one from the Materials Project"}, "ground_state": {"method": "r²SCAN", "program": "our DFT code", "energy_above_hull_meV_per_atom": 0, "magnetic_order_without_4f_moments": "none"}, "notes_on_the_results": {"notes": ["The undoped crystal's own electrons and holes change the coefficient by 10 μV/K or more up to 10²¹ per cm³ at 300 K, up to 10²¹ at 600 K and up to 10²¹ at 900 K, and the second set's often at heavier doping and lower temperature too. Those values, of which some even have their sign reversed, hang on the overlap, and on giving electrons and holes the same relaxation time. r²SCAN can close a real gap. In our DFT code and without spin–orbit coupling, HSE06 gives these bands no gap.", "The bands have an overlap of 1.30 eV, against an overlap of 1.29 eV without spin–orbit coupling. A narrow gap or an overlap can change much with the method, and these results with it. The 4f electrons of Dy are held in the core. That leaves out their moments, which would scatter the carriers, and their levels, which may lie in the gap and trap them.", "Within 0.3 eV of their bottom, the conduction bands have minima at a point near k = (0.38, 0, 0) (4 valleys) and at a point near k = (0.4, 0.31, 0) (8 valleys, 0.07 eV higher). Here k is in the reciprocal axes of the conventional cell. Valleys with a barrier of under 15 meV between them count as one.", "BoltzTraP2 interpolated the bands from 710 k-points that symmetry leaves distinct, and misses further points in and around the overlap by about 3 meV.", "If the real crystal has a gap, even HSE06 may leave it too narrow or closed, since the structure was relaxed without one, which can move the bonds that set it.", "The undoped values hang on the overlap, and the coefficient above all on the assumption that electrons and holes have the same relaxation time.", "The highest power factor is sought among the dopings of 10¹⁷ to 10²¹ per cm³ that give the coefficient the carriers' own sign, and leave the Fermi level within 0.5 eV of the overlap. At 300 K it is still rising at one of those limits. At 600 and 900 K there is no such doping. At 300 K its coefficient is under 100 μV/K in size, so the carriers' own conduction of heat would leave a poor thermoelectric."]}, "run_times": {"this_property": ["VASP, r²SCAN single point, 2 runs (10 atoms): 67 s (24 k-points, light settings) and 5.0 min (216 k-points) on 4 vCPUs (AMD EPYC).", "VASP, r²SCAN single point with band energies (10 atoms, 192 k-points, bands at 78 k-points): 4.4 min on 16 vCPUs (AMD EPYC).", "VASP, r²SCAN+SOC single point with band energies, 4 runs (10 atoms, 224 k-points): from 16 min (bands at 30 k-points) to 78 min (bands at 260 k-points) on 16 vCPUs (Intel Xeon), summing to 3.7 h.", "BoltzTraP2, band interpolation and Boltzmann transport (10 atoms, 13 bands, 710 irreducible k-points): 22 s on 4 vCPUs (AMD EPYC).", "BoltzTraP2, band interpolation and search for valleys (10 atoms, 13 bands, 710 irreducible k-points): 16 s on 4 vCPUs (AMD EPYC).", "Together these used 60 vCPU-hours."]}}